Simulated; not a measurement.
{"formula": "LiMnV(PO4)2F2", "space_group": "P1", "property": "band gap", "method": {"name": "HSE06, without phonons or spin–orbit coupling", "program": "dft", "known_error": "In our tests on 44 magnetic insulators of 3d metals, HSE06 missed the measured gap, mostly an edge of absorption, by 0.7 eV on average, and was usually too wide."}, "notes": ["Whether the gap is direct is judged in the zone of the magnetic cell, which is twice as large as the crystal's primitive cell and folds its bands.", "Excitations within a partly filled d shell can absorb light far below this gap.", "The remaining notes are on the crystal's structure and ground state.", "r²SCAN+U can choose the wrong magnetic order, or give one to a crystal that really has none."], "caution": "The crystal's structure or ground state is in some doubt; see the notes after the results.", "structure": {"cell": {"a": 5.093, "b": 5.187, "c": 7.252, "alpha": 109.2, "beta": 104.51, "gamma": 96.75}, "sites": [["Li", "1a", 0, 0, 0], ["Mn", "1a", 0.587, 0.9414, 0.3377], ["V", "1a", 0.0796, 0.4384, 0.8272], ["P", "1a", 0.5218, 0.5649, 0.593], ["P", "1a", 0.6343, 0.3203, 0.0752], ["O", "1a", 0.3187, 0.2382, 0.9662], ["O", "1a", 0.354, 0.5759, 0.7476], ["O", "1a", 0.4437, 0.2708, 0.4314], ["O", "1a", 0.4438, 0.7825, 0.5037], ["O", "1a", 0.7255, 0.1011, 0.1641], ["O", "1a", 0.7271, 0.6173, 0.2328], ["O", "1a", 0.7964, 0.2895, 0.9162], ["O", "1a", 0.8303, 0.6526, 0.7266], ["F", "1a", 0.1955, 0.7549, 0.0812], ["F", "1a", 0.9611, 0.1323, 0.5845]], "relaxed_in": "r²SCAN+U (U = 1.7 eV on Mn and 1 eV on V)", "starting_structure": "a calculated one from the Materials Project"}, "values": {"band_gap_eV": 3.07, "gap_type": "indirect", "least_direct_gap_eV": 3.11, "sizes_of_the_largest_moments_within_atomic_spheres_μB": {"Mn": 3.34, "V": 0.77}}, "ground_state": {"method": "r²SCAN+U", "program": "dft", "energy_above_hull_meV_per_atom": 3, "band_gap_eV": 1.35, "magnetic_order": "antiferromagnetic", "kind_of_order_is_decided_in_this_method": false}, "notes_on_the_results": {"notes": ["The remaining notes are on the crystal's structure and ground state.", "The magnetic order is undecided, since the lowest states are too close to rank with confidence.", "The gap depends on the order: in r²SCAN+U and on the same k-points, another state, with a net moment of 5.0 μB per formula unit, has a gap that is 0.24 eV narrower."]}, "run_times": {"this_property": ["HSE06 single point with band energies (30 atoms, 24 k-points, bands at 5 k-points, spin-polarised): 2.5 min on 16 vCPUs (Intel Xeon)."]}}